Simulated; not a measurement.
{"formula": "CuCo2Fe3(PO4)6", "space_group": "R3", "property": "refractive index and optical absorption", "method": {"name": "r²SCAN+U by independent particles, moved to HSE06's gap, without excitons, local fields, phonons or spin–orbit coupling", "program": "dft", "known_error": "We have no test on magnets, and in our tests on 54 other crystals with direct gaps over 1.2 eV, it missed the refractive index measured below the gap by 3% on average."}, "notes": ["HSE06 can hold up moments and open a false gap in a compound that is really a metal, as many with one d electron or a mixed valence are.", "The onsets share the error of HSE06's gap. In our tests on 44 magnetic insulators of 3d metals, HSE06 missed the measured gap, mostly an edge of absorption, by 0.7 eV on average, and was usually too wide.", "The remaining notes are on the crystal's structure and ground state.", "r²SCAN binds monovalent Cu in oxides too weakly against divalent Cu and the metal, by about 0.1 eV for each Cu atom in our test against measurement. So it makes Cu₂O unstable against CuO and Cu, though the real one is stable.", "r²SCAN+U can choose the wrong magnetic order, or give one to a crystal that really has none."], "caution": "Some of these results are doubtful; see the notes after them.", "values": {"refractive_index_at_long_wavelengths": 2.16, "electronic_permittivity": 4.64, "refractive_index_at_589_nm": 2.68, "refractive_index_at_589_nm_by_polarisation": {"across c": 2.67, "along c": 2.7}, "birefringence_at_long_wavelengths": 0.06, "birefringence_at_589_nm": 0.261, "abbe_number": null, "onset_of_direct_absorption_at_1_per_μm_eV": 1.8, "onset_above_band_gap_eV": 0.15, "onset_of_direct_absorption_at_10_per_μm_eV": 1.88, "direct_absorption_at_589_nm_per_μm": 9.4, "efficiency_of_an_ideal_solar_cell_0.5_μm_thick_by_direct_absorption_percent": 24.6}, "structure": {"cell": {"a": 8.546, "c": 19.981}, "sites": [["Cu", "3a", 0, 0, 0.0019], ["Co", "3a", 0, 0, 0.1453], ["Co", "3a", 0, 0, 0.6448], ["Fe", "3a", 0, 0, 0.29], ["Fe", "3a", 0, 0, 0.4993], ["Fe", "3a", 0, 0, 0.7907], ["P", "9b", 0.0348, 0.6676, 0.0608], ["P", "9b", 0.0383, 0.3704, 0.5632], ["O", "9b", 0.0053, 0.2037, 0.9603], ["O", "9b", 0.0066, 0.1752, 0.5736], ["O", "9b", 0.0094, 0.8053, 0.4567], ["O", "9b", 0.0117, 0.8355, 0.0731], ["O", "9b", 0.1395, 0.6782, 0.9986], ["O", "9b", 0.1456, 0.4614, 0.501], ["O", "9b", 0.1652, 0.6747, 0.3832], ["O", "9b", 0.1677, 0.4856, 0.8835]], "relaxed_in": "r²SCAN+U (U = 2.3 eV on Co and 2.5 eV on Fe)", "starting_structure": "a calculated one from the Materials Project"}, "ground_state": {"method": "r²SCAN+U", "program": "dft", "energy_above_hull_meV_per_atom": 84, "magnetic_order": "ferrimagnetic", "kind_of_order_is_decided_in_this_method": false}, "notes_on_the_results": {"notes": ["Every transition is moved up by 1.31 eV, which makes the least direct gap 1.77 eV, as in HSE06. The band gap in HSE06 is 1.65 eV, and without a phonon or the flip of a spin nothing is absorbed between the two.", "The transition across r²SCAN+U's least direct gap, at Γ, is weak: its Kane energy 2|p|²/m is 0.01 eV, as a mean over polarisations (0.02 across c and 0.00 along c). No transition at that point up to 3.0 eV higher has a mean Kane energy of 1 eV.", "The polarisations' onsets lie close together: their spread, from where one reaches 1 per μm to where all do, is 0.08 eV.", "Up to 9 eV, the mean ε₂, smoothed by 0.1 eV, has peaks of 5.2 at 2.6 eV, 2.6 at 4.6 eV, 2.4 at 5.8 eV and 1.2 at 6.9 eV.", "Light of 589 nm lies above the direct gap, so the index there is the real part of a complex one, which we haven't tested and which can change fast with the wavelength. The mean index doesn't rise from 656 nm to 486, where it is 2.96 and 2.41, so it has no Abbe number.", "Sunlight (AM1.5G) offers 24.2 mA/cm² above the band gap of 1.65 eV, of which a film 500 nm thick on a mirror, with no reflection at its front, absorbs 19.9 by direct transitions. With only the radiative loss of a perfect absorber with that gap, a film's efficiency would be 24.6%. That is as uncertain as the absorption near the edge.", "The shift exceeds the gap that it corrects, so the strength of the absorption near the edge is uncertain. Where that absorption is strong, the index is uncertain too, even at long wavelengths. In a magnet one shift for all transitions is crude, and those within an ion's own shell, which colour many such crystals, are missing. Its magnetic order, with its orbitals, has less symmetry than the given structure, and so adds to any difference between polarisations. Domains, or warmth, would average that part out.", "The order of its spins splits polarisations that the given structure makes alike, so the spread of the onsets is unsure, and the birefringence may owe something to that order.", "The remaining notes are on the crystal's structure and ground state.", "Against the structure on which the magnetic orders were first compared, the lowest one's relaxation strains the crystal by up to 2.2% and shifts atoms by up to 0.08 Å.", "The crystal has moments on Cu, which has no U, and in our tests on such compounds the gap in r²SCAN+U was typically a third of HSE06's."]}, "run_times": {"this_property": ["HSE06 single point with band energies (36 atoms, 3×3×3 k-mesh, bands at 7 k-points, spin-polarised): 4.2 min on 16 vCPUs (AMD EPYC).", "r²SCAN+U single point with independent-particle optics, 2 runs (36 atoms, 6×6×6 k-mesh, spin-polarised): 33 min (1 k-point for the optics, 66 empty bands) and 1.9 h (121 empty bands, k·p interpolation between the k-points) on 16 vCPUs (AMD EPYC).", "Together these used 41 vCPU-hours."]}}